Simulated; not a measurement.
{"step": "Co(NO)* → Co* + NO*", "face": "CoSi(100)", "about": "Part of a network of reactions for the thermal atomic layer deposition of CoSi on itself. The slab was cut from the crystal at rev-vdW-DF2's lattice (a = 4.419 Å), and is 7.5 Å thick, with its lowest 50% of atoms held and Co and Si outermost. In rev-vdW-DF2 it had the lowest surface energy, by only 1 to 3%, of 29 endings of 6 low-index faces that aren't polar, each in its smallest cell, at chemical potentials midway between those of the film's equilibria with its two neighbouring solids. In rev-vdW-DF2's tests of this slab with Cl, CO and an adatom, a finer k-mesh than the energies' moved an energy of adsorption by up to 0.008 eV (0.5%), a wider cell (where the site was the same) by 0.005 eV (0.3%), and more held layers by 0.01 eV (0.7%), where the percentages are of those energies' mean size. The clean slab has no moment in rev-vdW-DF2, but r²SCAN+rVV10 has a magnetic state that is 20 meV an atom lower, which isn't used.", "method": "Plane-wave PAW DFT in our DFT code. rev-vdW-DF2 made the structures and vibrations, from starts that learned potentials proposed, and r²SCAN+rVV10, optB88-vdW and RPBE are single points on those structures. optB88-vdW is close kin to rev-vdW-DF2, so their agreement shows little, and RPBE has no dispersion, so it binds large fragments too weakly. A star marks what is adsorbed. Each fragment is alone in its cell on a clean face, where a film that grows is crowded and rough. Energies are electronic, with no zero-point energy unless they say so. The slab is Co48Si48, with its lowest 48 atoms held, in a cell of 1.17 nm² by 22.5 Å, with a dipole correction. Its k-mesh is 2×2 shifted for structures and 3×3 for energies, which are extrapolated from a Gaussian smearing of 0.2 eV. Each energy had a search for lower electronic states. rev-vdW-DF2's also tested for a magnet, and the other methods have spin only where it found one. Wavenumbers are with the slab held still, so by the reduced mass the stretch of a bond to one of its atoms is too low, by up to about half where that atom is much the lighter. Reactants and products are each at their lowest found, and apart, from runs that aren't among those timed here. Atoms count as bonded within 1.22 times the sum of their covalent radii plus 0.1 Å, and hollows of different stacking aren't told apart.", "search": "The learned potential PET-MAD began 18 scans and 40 guesses with the bonds half made, and refined the lowest, which it also tried at 24 other places. Another learned potential climbed from 32 copies of the lowest tops. DFT tried 1 of the lowest paths, and a lower one may exist. Moves between sites and conformers are taken to be faster than the step. One calculator jumped between all these structures, which is the likely cause of any warning on its trajectory's energy.", "known_errors": ["Against 15 barriers of small molecules on Ru, Rh, Ir and NiAl, derived from measurements (three are those of functionals that match molecular beams, one of them RPBE), the mean absolute error was 0.41 eV (46% of the mean size) in rev-vdW-DF2, 0.50 (55%) in r²SCAN+rVV10, 0.35 (39%) in optB88-vdW and 0.16 (18%) in RPBE. On average rev-vdW-DF2 put the 7 from the gas 0.56 eV (77%) too low, the 5 splittings on the surface 0.29 eV (31%) too low and the 3 recombinations 0.28 eV (22%) too high. In rev-vdW-DF2, 29 differences between them of over 0.2 eV (0.87 on average) were 58% off, and 86% had the right sign. So rev-vdW-DF2 missed our pass mark (0.2 eV and 25%, with differences under 50% off and 85% right in sign). RPBE met it. Trends between faces are barely tested. No measured case had a halogen, a precursor or a large ligand, or was on Mo or a silicide.", "In all 26 whole reactions that were checked against tabulated enthalpies (of metal halides, carbonyls and RuO₄), all four methods put the way from the gaseous precursor to the film too far uphill, by a mean 1.6 to 1.9 eV a molecule (47% to 57% of the mean size). Their spread doesn't show this error, and how it's shared among the steps is unknown.", "A random 162 steps were searched again on PET-MAD alone, about three times as hard and from another seed. In rev-vdW-DF2 its top was over 0.1 eV lower (about 14% of a typical barrier) in 24, and that much higher in 11. Only 10 of the lower ones were converged saddles that lead to the products, and those were at most 0.5 eV lower.", "As a test of the program alone, VASP made r²SCAN+rVV10 single points on the same structures for 1099 steps of smaller fragments without spin. Its barriers differed from our DFT code's by a mean 0.004 eV (0.6% of their mean size), and by at most 0.03."], "outcome": "The top is a saddle that was converged on DFT's forces, with a negative curvature along its mode. DFT relaxations from its two sides gave the structures before and after it. Those could stop at 0.05 eV/Å, so either may be a shelf and no true minimum.", "top_above_the_reactants_eV": {"rev-vdW-DF2": 0.75, "r²SCAN+rVV10": 0.84, "optB88-vdW": 0.72, "RPBE": 0.66, "range": "0.18 eV, 24% of their mean size (0.12 eV without RPBE)"}, "reaction_energy_eV": {"rev-vdW-DF2": 0.57, "r²SCAN+rVV10": 0.69, "optB88-vdW": 0.56, "RPBE": 0.36, "range": "0.33 eV, 61% of their mean size (0.13 eV without RPBE)", "signs": "agree"}, "rates": {"about": "By transition-state theory, at kT/h over the highest in free energy of the top and the two sides, with no tunnelling, diffusion or count of equivalent paths. Where two fragments meet, a constant is per site, and is to be multiplied by both coverages. The adsorbate's atoms vibrate harmonically on a rigid slab, with imaginary modes and those under 50 cm⁻¹ raised to that, which understates the entropy of what is loosely bound.", "°C": [200, 300, 400], "forward": {"rev-vdW-DF2_zero_point_change_to_the_top_eV": -0.02, "rev-vdW-DF2_prefactor_over_the_top_at_300_°C_per_s": "4.9e+12", "log10_rate_constant_per_s": {"rev-vdW-DF2": [4.9, 6.3, 7.2], "r²SCAN+rVV10": [3.9, 5.5, 6.6], "optB88-vdW": [5.2, 6.5, 7.4], "RPBE": [5.8, 7.0, 7.9], "range": [1.9, 1.5, 1.3], "range_without_RPBE": [1.3, 1.0, 0.8]}}, "backward": {"rev-vdW-DF2_zero_point_change_to_the_top_eV": -0.02, "rev-vdW-DF2_prefactor_over_the_top_at_300_°C_per_s": "9.2e+11", "log10_rate_constant_per_s": {"rev-vdW-DF2": [10.2, 10.5, 10.7], "r²SCAN+rVV10": [10.6, 10.8, 11.0], "optB88-vdW": [10.4, 10.7, 10.9], "RPBE": [8.9, 9.4, 9.8], "range": [1.7, 1.4, 1.2], "range_without_RPBE": [0.4, 0.3, 0.3]}}}, "in_rev-vdW-DF2": {"apart": {"Co(NO)*": "Co to 2 Co and 2 Si; N to 1 Co", "Co*": "Co to 3 Co and 2 Si", "NO*": "N to 1 Co"}, "along_the_path": {"before": {"eV_against_the_top_on_the_structures_mesh": -0.12, "parting_Co1–O3_Å": 1.91, "bonded": "Co to 3 Co and 2 Si; N to 1 Co"}, "top": {"eV_against_the_top_on_the_structures_mesh": 0.0, "parting_Co1–O3_Å": 2.57, "bonded": "Co to 3 Co and 2 Si; N to 1 Co"}, "after": {"eV_against_the_top_on_the_structures_mesh": -0.18, "parting_Co1–O3_Å": 4.59, "bonded": "Co to 3 Co and 2 Si; N to 1 Co"}}, "at_the_top": {"bonds_to_the_slab_Å": {"Co1–Si(s)": [2.19, 2.2], "Co1–Co(s)": [2.47, 2.67, 2.68], "N2–Co(s)": [1.67]}, "own_bonds_Å": {"N2–O3": 1.19}, "bader_charge_e": -0.57, "bader_charges_e": {"Co1": -0.14, "N2": 0.02, "O3": -0.46}, "work_function_eV": {"clean": 4.79, "with_it": 4.75}, "d_band_centre_of_the_bonded_atoms_when_clean_eV": -1.12, "moment_of_the_cell_μB": 1.87, "largest_move_of_a_slab_atom_Å": 0.26, "wavenumbers_cm-1": "89i 92 101 178 215 356 385 501 1614", "structure_Å": "Co1 0.00 0.00 1.10; N2 -3.05 0.74 1.68; O3 -2.12 0.65 2.41; Co(s) -1.40 0.15 -0.93; Si(s) 0.80 -0.80 -0.78; Si(s) 0.22 1.95 0.11; Co(s) 2.32 0.76 0.02; Co(s) -0.74 -2.31 -0.05; Co(s) -3.75 0.79 0.16"}}, "doubts": ["Some of these results are doubtful; see the notes after them."], "notes_on_the_results": {"doubts": ["Co* has a moment, but r²SCAN+rVV10 would make the whole slab a magnet. So that method ran without spin, and its energy includes rev-vdW-DF2's change with spin, of -0.08 eV.", "The top has a moment, but r²SCAN+rVV10 would make the whole slab a magnet. So that method ran without spin, and its energy includes rev-vdW-DF2's change with spin, of -0.08 eV."]}, "run_times": ["a search for a fragment's poses with the learned potential PET-MAD (99 atoms): 692 s on 16 vCPUs (AMD EPYC).", "a search for a step's saddles with the learned potential PET-MAD (99 atoms): 1,589 s on 16 vCPUs (AMD EPYC).", "rev-vdW-DF2 search for a saddle and its ends in our DFT code, with the learned potential PET-MAD choosing the steps (99 atoms): 973 s on 16 vCPUs (AMD EPYC).", "rev-vdW-DF2 relaxation of a slab in our DFT code (96 atoms): 26 s on 16 vCPUs (AMD EPYC).", "rev-vdW-DF2 single point on a slab in our DFT code, with a search for lower electronic states, 4 runs (96 to 99 atoms): 20 to 402 s each on 16 vCPUs (AMD EPYC).", "r²SCAN+rVV10 single point on a slab in our DFT code, with a search for lower electronic states, 2 runs (96 to 99 atoms): 140 to 142 s each on 16 vCPUs (AMD EPYC).", "optB88-vdW single point on a slab in our DFT code, with a search for lower electronic states, 2 runs (96 to 99 atoms): 38 to 653 s each on 16 vCPUs (AMD EPYC).", "RPBE single point on a slab in our DFT code, with a search for lower electronic states, 2 runs (96 to 99 atoms): 33 to 777 s each on 16 vCPUs (AMD EPYC).", "searches for saddles and their ends with a learned potential, and not DFT (99 atoms): 24 s on one shared H100.", "rev-vdW-DF2 force constants of an adsorbate by finite differences in our DFT code (99 atoms): 848 s on 16 vCPUs (AMD EPYC)."]}